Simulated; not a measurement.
{"fragment": "H2", "formula": "H2", "covered_by": "F*, 16 in the cell, or 14.6 a nm²", "face": "Ir(211)", "about": "Part of a network of reactions for the thermal atomic layer deposition of Ir on itself. The slab was cut from the crystal at rev-vdW-DF2's lattice (a = 3.859 Å), and is 8.5 Å thick, with its lowest 50% of atoms held. It has (111) terraces three atoms wide, between (100) steps. In rev-vdW-DF2's tests of this slab with Cl, CO and an adatom, a finer k-mesh than the energies' moved an energy of adsorption by up to 0.008 eV (0.4%), a wider cell (where the site was the same) by 0.009 eV (0.5%), and more held layers by 0.02 eV (1.2%), where the percentages are of those energies' mean size.", "method": "Plane-wave PAW DFT in our DFT code. rev-vdW-DF2 made the structures and vibrations, from starts that learned potentials proposed, and r²SCAN+rVV10, optB88-vdW and RPBE are single points on those structures. optB88-vdW is close kin to rev-vdW-DF2, so their agreement shows little. RPBE has no dispersion, so it binds large fragments too weakly, to the slab and to each other. A star marks what is adsorbed. Energies are electronic, with no zero-point energy unless they say so. PET-MAD ran with D3 dispersion. The slab is Ir72, with its lowest 36 atoms held, in a cell of 1.09 nm² by 25 Å, with a dipole correction. Its k-mesh is 2×2 shifted for structures and 3×3 shifted for energies, which are extrapolated from a Gaussian smearing of 0.2 eV. Each energy had a search for lower electronic states. rev-vdW-DF2's also tested for a magnet, and the other methods have spin only where it found one. In a bond or a structure the slab's atoms are marked (s) and the layer's (l), and z is from the slab's highest atom under the layer alone. Atoms count as bonded within 1.22 times the sum of their covalent radii plus 0.1 Å, and hollows of different stacking aren't told apart. Wavenumbers are with the slab held still, so by the reduced mass the stretch of a bond to one of its atoms is too low, by up to about half where that atom is much the lighter. The layer is held still too, so the stretch of a heavy atom's bond to one of its light atoms can be several times too low. The layer's copies are spectators, and whatever the equation names is added to them. Every structure has that same count, which stay whole on the slab but are arranged anew, and its energy is taken against the layer alone, as its own search arranged it, which needn't be the lowest way. What is added can squeeze the spectators into the rest of a small cell, which can cost more than on a wide face at this coverage. Only a metal atom that is added, bare or in a complex, may bond to spectators, and not if one of its ligands is their like. Any other bond to one counts as another species, and so as another step. Whether such a layer would form, or last at a process's temperature, isn't tested here.", "the_layer_alone_in_rev-vdW-DF2": {"copies_by_their_bonds": {"F to 2 Ir": 10, "F to 1 Ir": 6}}, "known_errors": ["Against 9 binding energies of H, O and small molecules on Ru, Rh and Ir, derived from measurements, the mean absolute error was 0.33 eV (29% of the mean size) in rev-vdW-DF2, 0.49 (43%) in r²SCAN+rVV10, 0.33 (29%) in optB88-vdW and 0.29 (25%) in RPBE. In rev-vdW-DF2, all of them were too strong. RPBE's error is mostly that of NH₃ and two alkanes, which it binds too weakly or not at all. In rev-vdW-DF2, 7 differences between them of over 0.2 eV (0.61 on average) were 25% off, and 100% had the right sign. So rev-vdW-DF2 missed our pass mark (0.2 eV and 25%, with differences under 50% off and 85% right in sign). Trends between faces are barely tested. No measured case had a halogen, a precursor or a large ligand, or was on Mo or a compound.", "That check is of clean faces. Among spectators only two values were checked, water's binding among O on Ru and CO's barrier to burning among O on Rh (with 0.44 of a layer, against the measured 0.5), and the mean absolute error was 0.18 eV (20% of the mean size) in rev-vdW-DF2, 0.33 (37%) in r²SCAN+rVV10, 0.18 (21%) in optB88-vdW and 0.27 (30%) in RPBE. These are too few for a pass.", "A lower arrangement may exist. A fragment that is no step's reactant has seldom had such a start.", "Of 161 random states and tops on covered faces, a search twice as long from another seed found one lower by over 0.1 eV for 29 (18%), by 1.12 eV at most, and only a higher one for 25. It found one for 1 of the 2 that had none.", "In 14 random cases with no spin in the narrower cells, VASP's r²SCAN+rVV10 gave the saddles' heights over their two ends within 0.008 eV of this program's on average (1.0% of their mean size), and 0.04 eV at worst."], "search": "The learned potential PET-MAD relaxed 56 starts, and then 32 changes to the lowest. The starts brought the free molecule down onto the layer or into a hole in it, or took its poses from the clean face, so a lower form may lie behind a barrier. One more had DFT's state on the clean face, held while the spectators settled. Some were set aside, as it left the surface (7 starts). Another learned potential relaxed the lowest again. DFT relaxed 7 of the proposed structures.", "reaction": "H2(g) → H2*", "its_energy_eV": {"covered": {"rev-vdW-DF2": -0.06, "r²SCAN+rVV10": -0.06, "optB88-vdW": -0.09, "RPBE": 0.01, "range": "0.10 eV, of values near zero (0.03 eV without RPBE)", "signs": "too near zero to tell"}, "clean": {"rev-vdW-DF2": -0.06, "r²SCAN+rVV10": -0.07, "optB88-vdW": -0.07, "RPBE": 0.02}}, "rise_from_the_clean_face_eV": {"rev-vdW-DF2": 0.0, "r²SCAN+rVV10": 0.01, "optB88-vdW": -0.02, "RPBE": -0.01, "range": "0.03 eV, of values near zero (0.03 eV without RPBE)", "signs": "too near zero to tell"}, "entrance": "PET-MAD pressed the molecule through the layer onto the slab and lifted it off in several ways, and DFT relaxed only the highest point of the lowest one or two, with the height of its centre held and springs that keep its bonds from stretching far, which can raise it. A point whose layer then moved by over 0.8 Å is passed over, so the easiest way in may be lower. It lay 4.2 Å from the slab, and at 0.41 eV against the free molecule in rev-vdW-DF2. It was still 1.6 Å above the layer there, so that energy probably comes from bending the molecule or rearranging the layer, which weren't told apart. It may be a real cost of getting ready to bind, or may be the search's.", "in_rev-vdW-DF2": {"bonded": "it lies clear of the slab", "bonded_on_the_clean_face": "no bond to the slab", "bonds_to_the_slab_Å": "none, and the nearest contact is 4.11 Å", "own_bonds_Å": {"H1–H2": 0.75}, "bader_charge_e": 0.01, "bader_charges_e": {"H1": 0.01, "H2": -0.01}, "work_function_eV": {"the_layer_alone": 7.88, "with_it": 7.88}, "wavenumbers_cm-1": "22 70 92 147 171 4282", "to_the_nearest_spectators_Å": ["H1–F(l) 2.74", "H1–F(l) 2.90", "H1–F(l) 2.99"], "structure_Å": "H1 0.00 0.00 3.12; H2 -0.41 -0.39 3.61; F(l) -0.43 -0.47 0.45; F(l) 1.96 0.32 1.01; F(l) -0.01 2.16 1.05"}, "doubts": ["Some of these results are doubtful; see the notes after them."], "notes_on_the_results": {"doubts": ["In rev-vdW-DF2 4 of 5 starts of H2* on the clean face didn't stay as they were. The lowest of those became 2 H*, 1.46 eV below the given state, which may be short-lived.", "On PET-MAD 32 of 40 starts of H2* on the clean face broke up, so it may split as it lands. Its state is only the lowest that stayed whole."]}, "run_times": ["a search for a fragment's layers with the learned potential PET-MAD (98 atoms): 3,313 s on 16 vCPUs (AMD EPYC).", "anneals by molecular dynamics, and relaxations with a learned potential, and not DFT (88 atoms): 56 s on one shared H100.", "relaxations with a learned potential, and not DFT, 2 runs (88 to 90 atoms): 1 s each on one shared H100.", "rev-vdW-DF2 relaxation of a slab in our DFT code, 11 runs (88 to 90 atoms): 71 to 487 s each on 16 vCPUs (AMD EPYC, Intel Xeon).", "rev-vdW-DF2 single point on a slab in our DFT code, with a search for lower electronic states, 5 runs (88 to 90 atoms): 56 to 977 s each on 16 vCPUs (AMD EPYC, Intel Xeon).", "a search for a fragment's poses with the learned potential PET-MAD (74 atoms): 238 s on 16 vCPUs (Intel Xeon).", "a search for a fragment's poses among spectators with the learned potential PET-MAD (90 atoms): 581 s on 16 vCPUs (Intel Xeon).", "a search for spectators' places around a held fragment with the learned potential PET-MAD (90 atoms): 148 s on 16 vCPUs (Intel Xeon).", "r²SCAN+rVV10 single point on a slab in our DFT code, with a search for lower electronic states, 3 runs (88 to 90 atoms): 198 to 481 s each on 16 vCPUs (AMD EPYC, Intel Xeon).", "optB88-vdW single point on a slab in our DFT code, with a search for lower electronic states, 3 runs (88 to 90 atoms): 66 to 119 s each on 16 vCPUs (AMD EPYC, Intel Xeon).", "RPBE single point on a slab in our DFT code, with a search for lower electronic states, 3 runs (88 to 90 atoms): 58 to 156 s each on 16 vCPUs (AMD EPYC, Intel Xeon).", "rev-vdW-DF2 force constants of an adsorbate by finite differences in our DFT code (90 atoms): 283 s on 16 vCPUs (Intel Xeon).", "rev-vdW-DF2 relaxation with a molecule's height held in our DFT code, with the learned potential PET-MAD choosing the steps, 2 runs (90 atoms): 100 to 143 s each on 16 vCPUs (AMD EPYC)."]}